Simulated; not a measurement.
{"formula": "Ni3S2", "space_group": "R32", "property": "sound speeds, the Debye temperature, and rough estimates of the thermal conductivity", "method": {"name": "Christoffel's equation for sound, starting from the crystal as relaxed in optB86b-vdW", "program": "VASP 6.6.1", "run_in": "optB86b-vdW", "by_quantity": ["Debye temperature, longitudinal speed of sound, transverse speed of sound: optB86b-vdW, from the elastic constants"], "in_general": "The elastic constants, from strained cells in the ground state's own method, give the speeds and the Debye temperature. Cahill's model gives the conductivity of a glass, and Slack's formula a rough one for the crystal, with no scattering calculated and the anharmonicity guessed from Poisson's ratio. In our test on 51 measured crystals, with r²SCAN's elastic constants, Slack's was typically off by a factor of 2.6, either way. The ground state's own program gives the stresses. Our own scripts fit the elastic constants to them, and apply the published formulas."}, "structure": {"cell": {"a": 5.697, "c": 7.052}, "sites": [["Ni", "9d", 0.7452, 0, 0], ["S", "6c", 0, 0, 0.2482]], "relaxed_in": "optB86b-vdW", "starting_structure": "a measured one from the Crystallography Open Database"}, "values": {"longitudinal_sound_speed_of_a_polycrystal_in_km/s": 5.94, "shear_sound_speed_of_a_polycrystal_in_km/s": 3.09, "Debye_mean_of_the_sound_speeds_in_km/s": 3.44, "highest_sound_speed_in_any_direction_in_km/s": 6.14, "lowest_sound_speed_in_any_direction_in_km/s": 2.81, "acoustic_impedance_of_a_polycrystal_in_MRayl": 35.9, "Debye_temperature_from_the_elastic_constants_in_K": 434, "least_lattice_thermal_conductivity_at_300_K_by_Cahill's_model_in_W/(m_K)": 1.04, "lattice_thermal_conductivity_at_300_K_by_Slack's_formula_in_W/(m_K)": null}, "notes_on_the_results": {"notes": ["Sound, from the elastic constants by VASP's optB86b-vdW: in a polycrystal 5.94 km/s lengthwise and 3.09 in shear, from a bulk modulus of 136 GPa, a shear modulus of 57.6 GPa and a density of 6.04 g/cm³. Its acoustic impedance is 35.9 MRayl.", "The three waves' speeds in km/s are 6.12, 3.10 and 2.81 along a; 6.14, 2.99 and 2.99 along c. Over all directions they range from 2.81 to 6.14.", "Debye temperature: 434 K, from a mean speed of 3.44 km/s, which is over the single crystal's directions and weights the slowest waves most.", "Cahill's model gives 1.04 W/(m K) at 300 K for the conductivity that its lattice would have as a glass, which is roughly the least that it could have.", "In optB86b-vdW it is a metal, whose electrons carry and scatter heat, so Slack's estimate is left out."]}, "run_times": {"this_calculation": ["The learned potential PET-OMat, finite-difference Hessian to precondition DFT's relaxation, 4 runs (5 atoms): 9 to 10 s each on 4 vCPUs (Intel Xeon), summing to 37 s.", "VASP, optB86b-vdW relaxation in a fixed cell for the elastic constants, 4 runs (5 atoms, 17×17×17 k-mesh, 3 steps): 23 to 33 min each on 16 vCPUs (AMD EPYC), summing to 1.7 h.", "Together these used 28 vCPU-hours."]}}